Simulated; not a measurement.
{"formula": "CsPrGeI6", "space_group": "P312", "property": "refractive index and optical absorption", "method": {"name": "r²SCAN+rVV10 by independent particles, moved to HSE06's gap, without excitons, local fields, phonons or spin–orbit coupling", "program": "our DFT code", "known_error": "We have no test with 4f electrons held in the core, and in our tests on 54 other crystals with direct gaps over 1.2 eV, it missed the refractive index measured below the gap by 3% on average."}, "notes": ["If p, d or f levels of I form a band edge, spin–orbit coupling mixes them, which can shrink the spread between polarisations. The 4f electrons of Pr are held in the core, so every transition from or to them is missing, and the real crystal can absorb light below these onsets.", "The onsets share the error of HSE06's gap. In our tests on six semiconductors with 4f electrons in the core, HSE06's gap was narrower than the measured one, mostly an edge of absorption, by 0.35 eV on average and by up to 0.6.", "Coordinates of k are in the reciprocal axes of the conventional cell.", "The remaining notes are on the crystal's structure and ground state.", "Pr is calculated as trivalent, with its 4f electrons held in the core, so their moment and levels are left out. Its PAW file is pslibrary's, regenerated with an added f projector that was set by agreement with VASP.", "The gap in r²SCAN+rVV10 is usually too narrow, but the 4f levels that are left out, above all Pr's and Tb's, can really lie inside a wide gap, and make the real one narrower still.", "With spin–orbit coupling a gap in r²SCAN+rVV10 is usually too narrow, so it needn't be nearer the real one than the gap without.", "The ground state's values with spin–orbit coupling are our DFT code's without it, plus the changes that VASP finds in r²SCAN, since our DFT code can't add it with our PAW files that hold 4f electrons in the core."], "caution": "Some of these results are doubtful; see the notes after them.", "structure": {"cell": {"a": 7.989, "c": 7.914}, "sites": [["Cs", "1a", 0, 0, 0], ["Pr", "1d", "1/3", "2/3", 0.5], ["Ge", "1f", "2/3", "1/3", 0.5], ["I", "6l", 0.3903, 0.0129, 0.272]], "relaxed_in": "r²SCAN+rVV10", "starting_structure": "a calculated one from the Alexandria database"}, "values": {"refractive_index_at_long_wavelengths": 2.09, "electronic_permittivity": 4.36, "refractive_index_at_589_nm": 2.22, "refractive_index_at_589_nm_by_polarisation": {"across c": 2.25, "along c": 2.17}, "birefringence_at_long_wavelengths": 0.046, "birefringence_at_589_nm": 0.08, "abbe_number": 11, "onset_of_direct_absorption_at_1_per_μm_eV": 3.48, "onset_above_band_gap_eV": 0.01, "onset_of_direct_absorption_at_10_per_μm_eV": 3.55, "direct_absorption_at_589_nm_per_μm": 0, "efficiency_of_an_ideal_solar_cell_0.5_μm_thick_by_direct_absorption_percent": 1.3}, "ground_state": {"method": "r²SCAN+rVV10", "program": "our DFT code", "energy_above_hull_meV_per_atom": 69, "magnetic_order_without_4f_moments": "none"}, "notes_on_the_results": {"notes": ["Every transition is moved up by 0.50 eV, which makes the least direct gap 3.48 eV, as in HSE06. That is also its band gap, to within 0.02 eV.", "The transition across r²SCAN+rVV10's least direct gap, at a point near k = (0.67, −0.33, 0.35), is allowed: its Kane energy 2|p|²/m is 1.82 eV, as a mean over polarisations (2.7 across c and 0.00 along c).", "Some polarisation reaches 1 per μm at 3.48 eV, and at 3.79 eV all of them do, a spread of 0.30 eV. By axis, it is first reached at 3.48 eV across c and 3.79 eV along c.", "Up to 10 eV, the mean ε₂, smoothed by 0.1 eV, has 5 peaks, of which the lowest in energy and the most prominent are 5.2 at 3.8 eV, 6.0 at 4.4 eV, 6.8 at 5.3 eV and 6.0 at 6.3 eV.", "Spin–orbit coupling, which is left out, narrows the least direct gap by an estimated 0.16 eV, and may move the onsets by as much.", "The remaining notes are on the crystal's structure and ground state.", "The ground state's band edges weren't searched for again with spin–orbit coupling, so its gap with that may be too wide."]}, "run_times": {"this_property": ["Our DFT code, HSE06 single point with band energies (9 atoms, 3×3×3 k-mesh, bands at 6 k-points): 84 s on 16 vCPUs (AMD EPYC).", "Our DFT code, r²SCAN+rVV10 single point with independent-particle optics (9 atoms, 4×4×4 k-mesh, 145 bands, k·p interpolation between the k-points): 75 s on 4 vCPUs (AMD EPYC).", "Our DFT code, r²SCAN+rVV10 single point with independent-particle optics (9 atoms, 4×4×4 k-mesh, 1 k-point for the optics, 32 empty bands): 49 s on 4 vCPUs (AMD EPYC).", "Together these used 31 vCPU-minutes."]}}